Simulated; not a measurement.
{"formula": "ZrO2", "space_group": "Pca2_1", "property": "large polarons", "method": {"name": "r²SCAN, by Fröhlich's model and Feynman's solution of it, from the band masses, the Born charges and the vibrations at Γ", "program": "dft", "known_error": "In our tests on six simple semiconductors and halides, the electrons' coupling lay within 20% of the value that follows from measurements in five (listed by Devreese, arXiv:cond-mat/0004497) and was half of it in CuCl (whose measured phonon we took from memory), and holes, edges of d or f bands and compounds of Pb, Bi or Po weren't tested."}, "notes": ["Masses are in electron masses, at the polar phonons' energy from each band edge, and α is the Fröhlich coupling. The model leaves out short-range forces, which can trap a carrier whatever its α.", "Here k is in the reciprocal vectors of the cell that is given.", "The remaining notes are on the crystal's structure and ground state.", "The gap in r²SCAN is typically 20 to 30% too narrow, by our tests."], "values": {"electron_frohlich_coupling": null, "electron_polaron_binding_meV": null, "electron_polaron_mass_m_e": null, "hole_frohlich_coupling": 3.24, "hole_polaron_binding_meV": 267, "hole_polaron_mass_m_e": 5.3, "mean_longitudinal_polar_phonon_meV": 79}, "structure": {"cell": {"a": 5.287, "b": 5.073, "c": 5.098}, "sites": [["Zr", "4a", 0.0306, 0.2335, 0], ["O", "4a", 0.1341, 0.4322, 0.3584], ["O", "4a", 0.2294, 0.9636, 0.7512]], "relaxed_in": "r²SCAN", "starting_structure": "a calculated one from the Materials Project"}, "ground_state": {"method": "r²SCAN", "program": "dft", "energy_above_hull_meV_per_atom": 17, "magnetic_order": "none"}, "notes_on_the_results": {"notes": ["ε∞ is 5.04 and ε₀ is 25.8, and 1/ε∞ − 1/ε₀, as a mean over directions, is 0.160. The longitudinal polar modes that screen most lie between 61 and 96 meV.", "Electrons, at a point near k = (0.27, 0.44, 0.39): the conductivity mass is 2.9, and α uses ⟨√m⟩² = 3.6. Summed over the polar modes, α is 4.06, and with a mean phonon of 79 meV the length √(ħ/2mω) is 3.6 Å. The polaron is bound by 338 meV, and its mass is 7.8. By direction and band, the masses run from about 1.5 to 12 or more, so one mass stands for them only roughly. So heavy a carrier, with so short a length, may really be a small polaron, which this model doesn't describe. The band is no ellipsoid, and by a rough estimate its warping could change the polaron's mass by over a fifth. None of these numbers for the electrons counts as a value, since in r²SCAN another valley at the zone-boundary point k = (0, 0.5, 0), or a flat stretch of the band, lies within 0.05 eV of their edge, and the model leaves that out.", "Holes, at Γ: the conductivity mass is 2.3, and α uses ⟨√m⟩² = 2.3. Summed over the polar modes, α is 3.24, and with a mean phonon of 79 meV the length √(ħ/2mω) is 4.6 Å. The polaron is bound by 267 meV, and its mass is 5.3. With the band's anisotropy, the coupling adds to the polaron's mass, to first order, as α = 3.86 would in a round band. By direction and band, the masses run from about 1.1 to 6.7 or more, so one mass stands for them only roughly. So heavy a carrier, with so short a length, may really be a small polaron, which this model doesn't describe. The band is no ellipsoid, and by a rough estimate its warping could change the polaron's mass by a tenth to a fifth.", "Each band within 0.12 eV of an edge is calculated out to 0.4 Å⁻¹ from it, and interpolated smoothly between the calculated directions. The conductivity mass is from the carriers' mean squared speed in those bands, by Boltzmann's weights. Their kT is set to two fifths of the phonons' energy, so that a parabolic band's current would be carried at that energy.", "For the coupling and the range of masses, a band is taken as a parabola in each direction, which understates α and the polaron's mass where it flattens further out. Where it doesn't reach the phonons' energy, the parabola is fitted where it comes nearest to that, and is rough. In the coupling, a split-off band counts by its Boltzmann factor at 300 K, or is left out if it's over 0.04 eV away and flat in some direction. A polaron's mass is the conductivity mass times the factor that Feynman's whole solution gives for the ellipsoid that best fits its band.", "The remaining notes are on the crystal's structure and ground state.", "The crystal lies 17 meV per atom above another structure of this formula, a measured one (COD 2300296) in space group P2_1/c."]}, "run_times": {"this_property": ["r²SCAN DFPT Γ-point phonons, permittivity and Born charges with their ground state (12 atoms, 72 k-points, 288-point k-mesh for the field's response in a reduced basis): 1.7 min on 16 vCPUs (AMD EPYC).", "r²SCAN single point with band energies (12 atoms, 72 k-points, bands at 393 k-points): 13 s on 16 vCPUs (AMD EPYC).", "r²SCAN single point with band energies, 4 runs (12 atoms, 72 k-points): from 9 s to 15 s (both of those: bands at 4 k-points) on 4 vCPUs, summing to 44 s.", "Together these used 34 vCPU-minutes."]}}